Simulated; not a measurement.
{"formula": "Zn4SeS3", "space_group": "P-43m", "property": "infrared spectrum", "method": {"name": "r²SCAN, from the harmonic vibrations at Γ and the Born charges", "program": "dft", "known_error": "In our tests of r²SCAN on 200 measured infrared and Raman lines of 41 crystals, half of the frequencies were within 1.6% and nine in ten within 7%, soft ones worst, but no intensity was compared with a measurement."}, "notes": ["By symmetry, the optical modes are A1 + E, seen in Raman spectra alone; 4T2, seen in both Raman and infrared spectra; and 2T1, seen in neither.", "The lines are at their harmonic, transverse frequencies. Stability away from Γ wasn't calculated. Intensities are areas, averaged over directions and for a mole of the formula as it's written. A relative one has the largest as 100, and is null where symmetry forbids the line. Only the main shares of the kinetic energy are given. A line with no motion named may still stretch bonds.", "The remaining notes are on the crystal's structure and ground state.", "The gap in r²SCAN is typically 20 to 30% too narrow, by our tests."], "values": {"infrared_active_lines": 4, "strongest_line_cm-1": 278, "its_intensity_km_per_mol": 1471, "total_intensity_km_per_mol": 2017, "highest_polar_longitudinal_frequency_cm-1": 331, "lines": [{"frequency_cm-1": 85, "symmetry": "T2", "relative_intensity": 0, "raman_active": true, "kinetic_energy": "Zn 73%, Se 19%"}, {"frequency_cm-1": 90, "symmetry": "T1", "relative_intensity": null, "raman_active": false, "kinetic_energy": "Zn 84%, S 16%"}, {"frequency_cm-1": 207, "symmetry": "E", "relative_intensity": null, "raman_active": true, "kinetic_energy": "Zn 100%"}, {"frequency_cm-1": 212, "symmetry": "A1", "relative_intensity": null, "raman_active": true, "kinetic_energy": "Zn 100%", "motion": "stretches Zn–Se"}, {"frequency_cm-1": 220, "symmetry": "T2", "relative_intensity": 36, "raman_active": true, "kinetic_energy": "Se 59%, Zn 40%", "motion": "stretches Zn–Se"}, {"frequency_cm-1": 278, "symmetry": "T2", "relative_intensity": 100, "raman_active": true, "kinetic_energy": "S 73%, Zn 24%", "motion": "stretches Zn–S"}, {"frequency_cm-1": 301, "symmetry": "T1", "relative_intensity": null, "raman_active": false, "kinetic_energy": "S 84%, Zn 16%", "motion": "stretches Zn–S"}, {"frequency_cm-1": 312, "symmetry": "T2", "relative_intensity": 0, "raman_active": true, "kinetic_energy": "S 97%", "motion": "stretches Zn–S"}]}, "structure": {"cell": {"a": 5.459}, "sites": [["Zn", "4e", 0.2563, 0.2563, 0.2563], ["Se", "1a", 0, 0, 0], ["S", "3c", 0, 0.5, 0.5]], "relaxed_in": "r²SCAN", "starting_structure": "an ordered model of a disordered alloy, made by putting other elements into a structure from the Materials Project or the Crystallography Open Database and relaxing it with the learned potential PET-OMat"}, "ground_state": {"method": "r²SCAN", "program": "dft", "energy_above_hull_meV_per_atom": 8, "magnetic_order": "none"}, "notes_on_the_results": {"notes": ["The Born charges, as means over directions and each element's atoms, are 2.01 for Zn, −1.82 for Se and −2.07 for S. A flat surface's strongest phonon polariton, at which the permittivity is −1, lies at 323 cm⁻¹."]}, "run_times": {"this_property": ["r²SCAN DFPT Γ-point phonons, permittivity and Born charges with their ground state (8 atoms, 5×5×5 k-mesh, 5×5×5 k-mesh for the density and further k-points of its own for the field's response): 19 s on 16 vCPUs (AMD EPYC)."]}}